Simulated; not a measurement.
{"formula": "Y2ScRhGa3Si2", "space_group": "Amm2", "property": "relaxed structure and formation energy", "method": {"name": "r²SCAN", "program": "dft", "known_error": "On alloys and other crystals with few anions or none in our tests, it missed measured formation enthalpies by 0.05 eV per atom and volumes by 1.5% on average. Its competing phases and elements may have used any of our builds. Put on one zero, their energies agreed within 0.13 meV per atom in nine of ten, but about one magnetic run in fifty ended in another state."}, "notes": ["A learned potential took the relaxation's first steps, and DFT finished it. No distortion of lower symmetry was looked for, except any that an order of spins or orbitals brings, so the crystal may be unstable against one.", "The hull is built from a list of measured and predicted phases of these elements, in the same method. Most of those were relaxed by a learned potential and then loosely by DFT, which in a few left the potential's cell as it was.", "In our tests the cohesive energies of 22 transition metals missed by 0.4 eV per atom on average, and a compound carries its elements' errors in proportion.", "The states at the Fermi level are averaged over about 0.1 eV.", "A label such as Ga1 counts that element's sites, in the structure's order.", "Our list of phases has no other structure of this formula, so none was compared."], "structure": {"cell": {"a": 4.151, "b": 11.634, "c": 6.823}, "sites": [["Y", "4d", 0, 0.207, 0], ["Sc", "2a", 0, 0, 0.3803], ["Rh", "2a", 0, 0, 0.7765], ["Ga", "2b", 0.5, 0, 0.0292], ["Ga", "4e", 0.5, 0.1191, 0.668], ["Si", "4e", 0.5, 0.1604, 0.2919]], "relaxed_in": "r²SCAN", "before_relaxation": {"source": "a calculated one from the Open Quantum Materials Database", "space_group": "Amm2", "cell": {"a": 4.157, "b": 11.705, "c": 6.852}, "sites": [["Y", "4d", 0, 0.2073, 0], ["Sc", "2a", 0, 0, 0.3799], ["Rh", "2a", 0, 0, 0.7778], ["Ga", "2b", 0.5, 0, 0.0312], ["Ga", "4e", 0.5, 0.1196, 0.6668], ["Si", "4e", 0.5, 0.1606, 0.2919]]}}, "values": {"formation_energy_eV_per_atom": -0.84, "energy_above_hull_meV_per_atom": 72, "cohesive_energy_eV_per_atom": 4.79, "band_gap_eV": 0.0, "states_at_fermi_level_per_eV_per_atom": 0.24, "unenhanced_sommerfeld_coefficient_mJ_per_K2_per_mol_of_atoms": 0.57, "density_g_per_cm3": 5.96, "volume_Å3_per_atom": 18.3, "magnetic_order": "none", "dimensions_of_bonding": 3, "is_polar": true, "nearest_neighbours_Å": {"Ga–Si": 2.59, "Rh–Ga": 2.6, "Sc–Rh": 2.7, "Y–Rh": 2.85}, "neighbours": {"Y": "1 Rh at 2.85 Å, 4 Si (2 at 2.93 and 2 at 2.95 Å), 6 Ga (2 at 3.12, 2 at 3.19 and 2 at 3.24 Å), 2 Sc at 3.50 and 3.54 Å and 2 Y at 3.55 Å", "Sc": "1 Rh at 2.70 Å, 4 Si at 2.86 Å, 6 Ga (2 at 3.17 and 4 at 3.18 Å) and 4 Y (2 at 3.50 and 2 at 3.54 Å)", "Rh": "6 Ga (4 at 2.60 and 2 at 2.70 Å), 1 Sc at 2.70 Å and 2 Y at 2.85 Å", "Ga1": "2 Si at 2.59 Å, 2 Rh at 2.70 Å, 2 Ga at 2.83 Å, 2 Sc at 3.17 Å and 4 Y at 3.19 Å", "Ga2": "2 Rh at 2.60 Å, 2 Si at 2.61 and 2.70 Å, 2 Ga at 2.77 and 2.83 Å, 4 Y (2 at 3.12 and 2 at 3.24 Å) and 2 Sc at 3.18 Å", "Si": "3 Ga (1 at 2.59, 1 at 2.61 and 1 at 2.70 Å), 2 Sc at 2.86 Å and 4 Y (2 at 2.93 and 2 at 2.95 Å)"}, "shortest_distances_of_other_pairs_Å": {"Si–Si": 3.73}, "lowest_mixture_of_other_formulas": [{"formula": "YGa2", "space_group": "P6/mmm", "share_of_atoms": 0.5, "formation_energy_eV_per_atom": -0.773, "structure_is_from": "the Materials Project"}, {"formula": "YRh2Si2", "space_group": "I4/mmm", "share_of_atoms": 0.278, "formation_energy_eV_per_atom": -1.194, "structure_is_from": "the Materials Project"}, {"formula": "ScSi", "space_group": "Cmcm", "share_of_atoms": 0.222, "formation_energy_eV_per_atom": -0.87, "structure_is_from": "the Materials Project"}], "energy_above_that_mixture_meV_per_atom": 72}, "notes_on_the_results": {"notes": ["The formation energy is relative to hcp Y (ferromagnetic in r²SCAN, unlike the real metal; the moments lower that metal by about 40 meV per Y atom), hcp Sc (ferromagnetic in r²SCAN, unlike the real metal; the moments lower that metal by about 40 meV per Sc atom), fcc Rh, α-Ga and diamond Si.", "No lower state came from starting with parallel or opposed spins."]}, "run_times": {"relaxation_and_ground_state": ["The learned potential PET-MAD, first guess at the structure, which DFT may not use (9 atoms): 12 s on 4 vCPUs (AMD EPYC).", "r²SCAN single point, 9 runs (9 atoms): from 10 s (192 k-points, light settings) to 27 s (540 k-points) on 4 vCPUs (AMD EPYC), summing to 2.6 min.", "r²SCAN single point, 5 runs (18 atoms, spin-polarised, light settings): from 13 s (90 k-points) to 25 s (144 k-points) on 16 vCPUs (AMD EPYC), summing to 90 s.", "r²SCAN relaxation, 2 runs (9 atoms): 13 s (240 k-points, 6 steps) and 16 s (540 k-points, 4 steps) on 16 vCPUs (AMD EPYC).", "r²SCAN single point with band energies (9 atoms, 288 k-points, bands at 232 k-points): 11 s on 16 vCPUs (AMD EPYC).", "Together these used 46 vCPU-minutes."]}}